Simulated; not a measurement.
{"formula": "PaOsSn", "space_group": "P-62m", "property": "Bader charges", "method": {"name": "r²SCAN, with Bader's analysis of the density", "program": "our DFT code", "known_error": "In our tests on over 100 crystals, our DFT code's and VASP's mean charges of an element differed by 0.01 e in the median, and by about 0.3 e at most, in perchlorates, where our DFT code's match a calculation with all the electrons."}, "notes": ["Sites are numbered by element in the order of the structure's list, and are given only where an element's atoms differ by 0.05 e or more.", "A Bader charge is not an oxidation state: in a salt it's usually smaller, and in an alloy it also counts how the atoms share the space.", "Our own script averages the atoms' charges, and gives any maximum of the density on a bond between two like atoms of a non-metal or metalloid to those atoms.", "Electrons between the atoms, as in an electride, count as an atom's unless the density has a maximum there.", "The values leave out spin–orbit coupling.", "The remaining notes are on the crystal's structure and ground state.", "Few compounds of Pa have been made, so a missing competing phase is likelier than usual.", "DFT can miss strong correlation in the 5f bands of protactinium, so the real states at the Fermi level may be quite different."], "structure": {"cell": {"a": 7.398, "c": 4.014}, "sites": [["Pa", "3f", 0.411, 0, 0], ["Os", "1a", 0, 0, 0], ["Os", "2d", "1/3", "2/3", 0.5], ["Sn", "3g", 0.7469, 0, 0.5]], "relaxed_in": "r²SCAN", "starting_structure": "a calculated one from the Alexandria database"}, "values": {"mean_charges_e": {"Pa": 1.55, "Os": -1.59, "Sn": 0.04}, "charges_of_unlike_sites_e": {"Os1": -1.41, "Os2": -1.68}, "mean_basin_volumes_Å3": {"Pa": 20.6, "Os": 23.3, "Sn": 19.5}}, "ground_state": {"method": "r²SCAN", "program": "our DFT code", "energy_above_hull_meV_per_atom": 0, "magnetic_order": "none"}, "notes_on_the_results": {"notes": ["The remaining notes are on the crystal's structure and ground state.", "Spin–orbit coupling takes the ground state's density of states at the Fermi level from 0.37 to 0.45 per eV per atom."]}, "run_times": {"this_property": ["Our DFT code, r²SCAN single point with Bader charges (9 atoms, 588 k-points): 77 s on 4 vCPUs (Intel Xeon)."]}}